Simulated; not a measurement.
{"formula": "Cs2ZrMo3O12", "space_group": "C2/c", "property": "effective masses", "method": {"name": "r²SCAN without spin–orbit coupling or phonons, as the bare bands' conductivity masses, averaged over each edge's carriers at 300 K", "program": "The DFT code and BoltzTraP2 26.3.1", "known_error": "We have no test on bands as narrow as its holes', whose masses depend strongly on the functional, and whose real carriers often hop as small polarons, while in our tests the electrons' masses of 12 semiconductors were 8% off HSE06's."}, "notes": ["A carrier's mass is the harmonic mean over directions.", "The distance to the next band is the least at one k-point, among the states within 0.1 eV of the edge.", "Values are capped at 50 mₑ. A heavier mass is only rough, and the interpolation's noise can make it far too light.", "Coordinates of k are in the reciprocal axes of the conventional cell.", "The remaining notes are on the crystal's structure and ground state.", "In a wide-gap oxide of Ti, V, Nb, Ta, Mo or W, the gap in r²SCAN is typically 0 to 15% below the measured edge of absorption, by our tests."], "values": {"electron_mass_mₑ": 2.1, "electron_masses_by_direction_mₑ": {"along c": 0.81, "along b": 5.3, "normal to the bc plane": "over 50"}, "electron_density_of_states_mass_mₑ": 4.1, "effective_density_of_conduction_states_at_300_K_per_cm3": 2.1e+20, "conduction_bottom_at": "zone-boundary point k = (1, 0, 0)", "distance_to_the_next_conduction_band_eV": 0.02, "hole_mass_mₑ": 12, "hole_masses_by_direction_mₑ": {"along b": 6.0, "along c": 14, "normal to the bc plane": "over 50"}, "hole_density_of_states_mass_mₑ": 13, "effective_density_of_valence_states_at_300_K_per_cm3": 1.2e+21, "valence_top_at": "zone-boundary point k = (0.5, 0.5, −0.5)", "distance_to_the_next_valence_band_eV": 0.0}, "structure": {"cell": {"a": 19.447, "b": 6.986, "c": 10.843, "beta": 105.52}, "sites": [["Cs", "8f", 0.1663, 0.4656, 0.0644], ["Zr", "4a", 0, 0, 0], ["Mo", "4e", 0, 0.6111, 0.25], ["Mo", "8f", 0.1311, 0.0966, 0.3207], ["O", "8f", 0.011, 0.2427, 0.8924], ["O", "8f", 0.074, 0.4672, 0.2684], ["O", "8f", 0.077, 0.1404, 0.4316], ["O", "8f", 0.0814, 0.0972, 0.1525], ["O", "8f", 0.1665, 0.1296, 0.8548], ["O", "8f", 0.2036, 0.2484, 0.3471]], "relaxed_in": "r²SCAN", "starting_structure": "a calculated one from the Materials Cloud three-dimensional crystals database, as copied in the data set Massive Atomic Diversity"}, "ground_state": {"method": "r²SCAN", "program": "dft", "energy_above_hull_meV_per_atom": 0, "magnetic_order": "none"}, "notes_on_the_results": {"notes": ["Electrons, whose edge lies at the zone-boundary point k = (1, 0, 0): 0.81 mₑ along c, 5.33 along b and 150 normal to the bc plane, with a harmonic mean of 2.11. Their density-of-states mass, with all bands and valleys, is 4.09 mₑ. At the edge's own wavevector, the next band lies 0.05 eV higher. Among the states within 0.1 eV of the edge, that vertical distance falls to about 0.02 eV.", "Holes, whose edge lies at the zone-boundary point k = (0.5, 0.5, −0.5): 5.97 mₑ along b, 13.5 along c and 74 normal to the bc plane, with a harmonic mean of 11.8. Their density-of-states mass, with all bands and valleys, is 13.0 mₑ. At the edge's own wavevector, the next band lies 0.01 eV lower. Among the states within 0.1 eV of the edge, that vertical distance falls to zero."]}, "run_times": {"this_property": ["r²SCAN single point with band energies, 5 runs (36 atoms, 16 k-points): from 18 s (bands at 31 k-points) to 2.0 min (bands at 320 k-points) on 16 vCPUs (AMD EPYC), summing to 5.6 min.", "BoltzTraP2, band interpolation and Boltzmann transport (36 atoms, 20 bands, 374 irreducible k-points): 5 s on 4 vCPUs (AMD EPYC).", "Together these used 90 vCPU-minutes."]}}